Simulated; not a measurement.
{"formula": "AgCrHfSe4", "space_group": "Imma", "property": "magnetic ground state among collinear orders", "method": {"name": "r²SCAN", "program": "dft", "known_error": "On insulators without a U in our tests, it told rightly whether a magnet has a net moment or is an antiferromagnet in 124 of 135, missed measured ordered moments by 0.4 μB on average, and gave an order to 9 of 22 that really have none. Its competing phases and elements may have used one too. Put on one zero, their energies agreed within 0.13 meV per atom in nine of ten, but about one magnetic run in fifty ended in another state."}, "notes": ["The moments are spins alone, and a site's is that within a sphere whose radius is about 0.4 of its atom's shortest bond.", "A label such as Se1 counts that element's sites, in the structure's order.", "The values with spin–orbit coupling rest on a further run, with no atom moved and the spins started along c. All the others leave it out.", "With spin–orbit coupling a gap in r²SCAN is usually too narrow, so it needn't be nearer the real one than the gap without."], "caution": "Some of these results are doubtful; see the notes after them.", "values": {"magnetic_order": "antiferromagnetic", "kind_of_order_is_decided_in_this_method": true, "net_moment_μB_per_formula_unit": 0.0, "site_moments_μB": {"Cr": [2.97, -2.97], "Se1": [0.07, -0.07], "Se2": [0.03, -0.03]}, "with_spin_orbit": {"sizes_of_spin_moments_μB": {"Cr": 2.97}}, "without_it_on_the_same_k_points": {"sizes_of_spin_moments_μB": {"Cr": 2.97}}, "list_of_orders": [{"order": "the ground state's order (spins opposed in none of the Cr–Cr pairs at 3.88 Å and all at 6.71 Å)", "energy_meV_per_magnetic_atom": -8.1}, {"order": "spins opposed in none of the Cr–Cr pairs at 3.88 Å and half at 6.71 Å", "energy_meV_per_magnetic_atom": -5.1}, {"order": "parallel spins", "energy_meV_per_magnetic_atom": 0}, {"order": "spins opposed in half of the Cr–Cr pairs at 3.88 Å and half at 6.71 Å", "energy_meV_per_magnetic_atom": 8.3}, {"order": "spins opposed in all of the Cr–Cr pairs at 3.88 Å and none at 6.71 Å", "energy_meV_per_magnetic_atom": 23}]}, "structure": {"cell": {"a": 7.758, "b": 7.788, "c": 10.927}, "sites": [["Ag", "4e", 0, 0.25, 0.6349], ["Cr", "4c", 0.25, 0.25, 0.25], ["Hf", "4a", 0, 0, 0], ["Se", "8h", 0, 0.0323, 0.2433], ["Se", "8i", 0.2365, 0.25, 0.0128]], "relaxed_in": "r²SCAN", "starting_structure": "a calculated one, made by putting other elements into a structure from the Materials Project or the Crystallography Open Database and relaxing it with the learned potential PET-OMat"}, "ground_state": {"method": "r²SCAN", "program": "dft", "energy_above_hull_meV_per_atom": 10}, "notes_on_the_results": {"notes": ["By their coarse meshes of k-points, the list's energies can be several meV off.", "Spins are parallel out to 3.88 Å, and opposed in all of the Cr–Cr pairs at 6.71 Å and in 4/5 at 7.75 Å. The spins form alternating (001) layers, 5.5 Å apart.", "This is the lowest state found from eight collinear starts. The list's distances and energies, per Cr, are from rougher runs with fewer k-points, on the structure relaxed from parallel spins. With the full k-points, and relaxed only where that promised a gain, this state lies 8.1 meV per Cr below parallel spins. Relaxing this order promised next to no gain, so its structure is the one to which the parallel start relaxed. The list leaves out further states, from +26 up.", "The ground state's band edges weren't searched for again with spin–orbit coupling, so its gap with that may be too wide.", "Without a U, the gap in r²SCAN of a compound with moments on an open d shell can be several times too narrow."]}}